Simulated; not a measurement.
{"formula": "RhIrPd2", "space_group": "R3m", "property": "optical response and colour of a metal", "method": {"name": "r²SCAN", "program": "dft", "known_error": "In our tests on 21 metals, its reflectance near 633 nm missed the measured one by 4 percentage points in the median, but by 19 to 28 in copper, TiN and AuAl₂, and in an earlier test by 38 in VN."}, "notes": ["The spectrum is that of independent particles, without local fields or spin–orbit coupling. The free electrons' damping isn't calculated, but taken as 0.1 eV. The transitions between bands are smeared by 0.1 eV, and their lifetimes, which would smooth peaks and dips, are left out.", "A reflectance is a flat surface's at normal incidence, and the colour is that of its mirror reflection in daylight. They and ε are means over polarisations. The film is free-standing and has that mean ε, and the sunlight is AM1.5G. The sphere is far smaller than the wavelength, and a value for a range is a mean over photon energy.", "The lowest plasmon is taken as the first energy at which ε₁ rises through zero with an ε₂ under 2, or under 5 if that zero is sharp."], "structure": {"cell": {"a": 2.731, "c": 26.796}, "sites": [["Rh", "3a", 0, 0, 0], ["Ir", "3a", 0, 0, 0.254], ["Pd", "3a", 0, 0, 0.4177], ["Pd", "3a", 0, 0, 0.8364]], "relaxed_in": "r²SCAN", "starting_structure": "a calculated one from the Alexandria database"}, "values": {"unscreened_plasma_energy_of_free_electrons_eV": 6.23, "least_unscreened_plasma_energy_over_polarisations_eV": 5.61, "polarisation_of_plasmon_and_onset": "across c", "lowest_plasmon_eV": null, "interband_onset_eV": null, "reflectance_percent": {"450 nm": 69, "550 nm": 73, "633 nm": 75, "650 nm": 75}, "permittivity_at_633_nm": {"ε1": -21, "ε2": 30}, "interband_ε2": {"0.5 eV": 162, "0.75 eV": 117, "1 eV": 69, "1.25 eV": 47, "1.5 eV": 37, "2 eV": 29, "3 eV": 18, "5 eV": 4.6}, "plasmonic_quality_−ε1/ε2_at_633_nm": 0.71, "colour_CIELAB": {"L*": 88, "a*": 0, "b*": 3, "C*": 3}, "sunlight_absorbed_by_an_opaque_piece_percent": 22, "daylight_through_a_10_nm_film_percent": 14, "width_of_hyperbolic_range_eV": 0.0, "absorption_of_a_small_sphere_in_water_um2_per_um3": {"400 to 700 nm": 9.2, "700 to 1350 nm": 2.1}, "mean_interband_ε2_from_800_to_2500_nm": 80}, "ground_state": {"method": "r²SCAN", "program": "dft", "energy_above_hull_meV_per_atom": 76, "magnetic_order": "none"}, "notes_on_the_results": {"notes": ["The free electrons' plasma energy is 6.23 eV (6.5 across c and 5.6 along c). The plasmon is given for light polarised across c, where the crystal conducts best. That polarisation's ε₁ first rises through zero at 8.58 eV, but with an ε₂ of 2.0 that is too damped to count as a plasmon. With such a loss a zero counts only if its width is under a fifth of its energy, and this one's width is 4.85 eV. That polarisation has no plasmon up to 24 eV. By axis, the lowest plasmons are: none under 8 eV across c and 7.96 eV along c.", "For light polarised across c, the ε₂ of the transitions between bands is already over 1 at 0.3 eV, the lowest energy that is looked at, so no onset is given.", "The absorption of a small sphere of it in water has no strong, clear peak between 0.5 and 5 eV, but rises to 101 μm² per μm³ by 5 eV. The sphere's plasmon needs ε₁ near −3.5 and a small ε₂."]}, "run_times": {"this_property": ["r²SCAN single point with independent-particle optics (4 atoms, 1,024 k-points, 77 bands, k·p interpolation between the k-points): 2.2 min on 4 vCPUs (Intel Xeon)."]}}